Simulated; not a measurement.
{"material": "amorphous HfSiO₄", "defect": "interstitial C", "method": "These results are calculated by density functional theory, in the hybrid HSE06 unless a key names another functional. The film is modelled by 6 periodic cells, with no surface, which were chosen from 8 for a low energy, a wide gap and few dangling bonds. First the learned potential PET-MAD-S 1.6 quenched them from the melt at about 70 K/ps, with springs to keep hot anions from pairing. r²SCAN then aged each by keeping whichever of over 100 local disturbances lowered it, and r²SCAN+rVV10 relaxed it to zero stress. Plain r²SCAN then relaxed its atoms once more. Each site is a random hollow of a cell. The film only relaxes about the defect, and isn't melted or annealed with it, so an impurity that was there during growth may be bonded otherwise. The search can move the defect by a bond or more, and to another place at each charge. Our plane-wave PAW DFT code relaxed each charge at fixed volume and spin, first in r²SCAN (500 eV) from distorted starts and from the neighbouring charges' structures, and then in HSE06 (450 eV) from the best of those, at Γ. Spin–orbit coupling and zero-point motion are left out. Charged cells have Kumagai and Oba's correction, and vertical levels that of Gake et al., both in our own code, with the film's dielectric constants from perturbation theory in r²SCAN, at Γ in one to three of its cells.", "known_error": "In our tests, mostly on vacancies, H and main-group guests in oxides and nitrides, a site's thermodynamic level in HSE06 moved by 0.05 eV in VASP at the same structures (root mean square), by 0.2 in a cell four times as large, and by 0.2 with 60% more starts, which moved a mean of six sites by 0.1. Most hardly moved, and a few by 1 eV or more. Those starts moved HSE06's vertical levels by 0.4 eV, and formation energies in both HSE06 and r²SCAN by 0.2, apart from two sites in Si₃N₄. Where we compared them, HSE06's gaps of such cells lay from about 1.5 eV under measured ones (SiO₂ and AlN) to about 1 over (Nb₂O₅), so whether a level near an edge is in a real film's gap isn't settled.", "check_against_measurements": "In HSE06, eleven vertical levels in amorphous oxides were 0.9 eV from measured absorption, photoemission and detrapping energies (root mean square), which misses our bar of 0.6, though an absorption also has the attraction that these leave out. The error in a change was 1.2 eV, against 2.1 for predicting none. HSE06's thermodynamic levels in two silicate glasses failed against redox potentials in melts: under 80% of pairs were in order, and changes were worse than predicting none. A melt compensates each charge and these cells don't, and the errors follow the defect's charge, by about 1 eV for each unit.", "definitions": "A level is the Fermi level at which two relaxed charges are equal in energy, whatever barrier lies between them. A vertical level keeps the atoms of its first charge, and has no attraction between electron and hole. Each method's edges are its own highest filled and lowest empty levels of the same cell with nothing added. They can be tail states, and they and the film's own traps can lie on the miscoordinated atoms that a fast quench leaves. U is the level at which a charge gains an electron less that at which it loses one. It is given only at sites where every carrier is on or beside the defect, and the spin on the C changes in both steps with no bond between anions made or broken, so its mean needn't be the difference of the mean levels. A carrier counts as spread if under about half of it lies in a sphere of 15 atoms' volume. So small a cell can't hold a shallow, hydrogen-like state. A state with no unpaired electron is spin-restricted. Each method has its own state of each charge, which is the lowest that it found, except that one with a spread carrier has to be 0.7 eV lower to count, and one with a carrier trapped elsewhere 0.5 eV. Charges that weren't tried can be lower, as the film itself can trap further carriers. A bond is any contact within 0.45 Å of the covalent radii's sum that no third atom bridges at over 80°. Formation energies have the Fermi level at the method's own valence edge, and exchange atoms with graphite. They leave out what the glass itself gained, where undoing the defect shows a gain. If the C held all the change, its formal valence would be the charge. An atom's spin or share is that in its Voronoi cell.", "charges_tried": ["+3", "+2", "+1", "0", "−1", "−2", "−3"], "charges_left_out_as_too_large_for_the_cell": ["+4", "−4"], "site": "4 of 6", "place_angstrom": [6.07, 2.83, 5.7], "the_host_cells_atoms_by_number_of_bonds_in_r2scan": {"Hf": {"5": 4, "6": 9, "7": 5}, "O": {"2": 37, "3": 33, "4": 2}, "Si": {"4": 18}}, "structure_before_relaxing_made_from_the_r2scan_host": {"lattice_angstrom": [[11.671, 0.136, -0.065], [0.136, 11.793, 0.113], [-0.066, 0.114, 11.023]], "positions_angstrom": {"Hf1": [11.41, 11.2, 8.56], "Hf2": [4.65, 9.94, 5.41], "Hf3": [6.62, 8.73, 2.95], "Hf4": [5.67, 0.86, 3.98], "Hf5": [9.27, 8.8, 1.05], "Hf6": [10.23, 3.2, 1.16], "Hf7": [3.83, 8.27, 1.97], "Hf8": [5.29, 6.45, 5.55], "Hf9": [5.61, 5.52, 9.22], "Hf10": [6.31, 8.98, 8.08], "Hf11": [10.28, 2.3, 8.36], "Hf12": [6.39, 11.01, 0.47], "Hf13": [8.24, 10.66, 5.15], "Hf14": [5.71, 2.35, 0.66], "Hf15": [7.97, 11.83, 8.65], "Hf16": [9.15, 7.39, 5.7], "Hf17": [7.79, 4.68, 6.71], "Hf18": [9.25, 2.15, 4.93], "O19": [7.54, 10.64, 6.95], "O20": [0.67, 1.09, 8.43], "O21": [11.48, 3.58, 7.49], "O22": [1.17, 6.86, 9.68], "O23": [1.81, 2.32, 6.34], "O24": [0.93, 4.69, 5.54], "O25": [10.71, 7.82, 8.32], "O26": [3.38, 10.98, 4.02], "O27": [9.76, 3.53, 10.1], "O28": [8.96, 8.13, 10.3], "O29": [9.8, 1.26, 1.34], "O30": [9.29, 5.88, 3.7], "O31": [0.27, 10.84, 6.74], "O32": [4.72, 10.29, 7.57], "O33": [9.98, 5.2, 1.3], "O34": [6.14, 0.87, 2.03], "O35": [3.28, 0.73, 7.89], "O36": [2.2, 9.01, 2.75], "O37": [5.1, 0.8, 10.74], "O38": [0.75, 9.47, 9.25], "O39": [7.55, 3.04, 0.27], "O40": [1.28, 7.79, 7.23], "O41": [2.63, 3.85, 2.88], "O42": [7.49, 4.55, 8.91], "O43": [5.82, 8.44, 6.19], "O44": [0.48, 3.04, 1.47], "O45": [7.77, 3.82, 4.8], "O46": [8.24, 8.19, 7.69], "O47": [6.71, 10.28, 9.63], "O48": [8.19, 11.91, 10.83], "O49": [2.85, 3.02, 0.34], "O50": [10.01, 11.86, 4.85], "O51": [3.21, 7.4, 0.32], "O52": [4.95, 3.49, 9.88], "O53": [6.02, 0.78, 8.04], "O54": [11.15, 2.63, 5.03], "O55": [9.58, 10.19, 8.83], "O56": [1.72, 5.28, 0.78], "O57": [2.62, 9.2, 5.48], "O58": [9.0, 2.96, 6.75], "O59": [11.02, 7.04, 5.2], "O60": [4.76, 8.36, 3.94], "O61": [8.16, 2.05, 8.95], "O62": [5.77, 5.23, 7.15], "O63": [3.35, 5.34, 9.81], "O64": [4.64, 2.51, 4.15], "O65": [10.49, 0.72, 9.95], "O66": [5.55, 7.44, 8.97], "O67": [5.17, 9.63, 1.46], "O68": [9.67, 0.57, 7.51], "O69": [6.45, 5.68, 0.0], "O70": [5.45, 6.95, 2.13], "O71": [7.2, 4.95, 2.42], "O72": [1.85, 6.92, 4.72], "O73": [10.32, 10.45, 0.78], "O74": [4.59, 5.15, 4.21], "O75": [0.56, 10.4, 4.23], "O76": [7.75, 9.99, 1.79], "O77": [9.26, 3.27, 3.03], "O78": [0.17, 5.55, 3.18], "O79": [9.28, 5.81, 6.89], "O80": [6.27, 10.54, 4.17], "O81": [7.31, 6.32, 5.37], "O82": [7.77, 7.42, 1.72], "O83": [2.49, 3.04, 8.75], "O84": [10.49, 7.73, 2.14], "O85": [10.0, 9.55, 5.61], "O86": [8.04, 8.71, 4.37], "O87": [7.51, 0.94, 4.7], "O88": [4.97, 3.69, 1.9], "O89": [4.8, 0.22, 5.76], "O90": [3.67, 6.99, 6.59], "Si91": [9.37, 8.56, 8.81], "Si92": [6.72, 6.18, 1.47], "Si93": [3.33, 3.66, 9.94], "Si94": [0.61, 7.98, 8.66], "Si95": [10.43, 6.18, 2.49], "Si96": [9.82, 11.92, 0.34], "Si97": [11.12, 10.73, 5.34], "Si98": [4.7, 0.16, 7.4], "Si99": [4.22, 3.85, 3.33], "Si100": [2.11, 9.98, 4.02], "Si101": [0.49, 3.26, 6.1], "Si102": [2.05, 1.76, 7.84], "Si103": [0.53, 5.99, 4.7], "Si104": [2.3, 6.34, 10.68], "Si105": [8.12, 3.38, 9.85], "Si106": [1.89, 3.8, 1.45], "Si107": [8.33, 4.56, 3.47], "Si108": [2.34, 7.66, 6.06], "C109": [6.07, 2.83, 5.7]}}, "gap_in_hse06_ev": 5.93, "gap_in_r2scan_ev": 4.77, "levels": [{"charges": "+3/+2", "above_valence_edge_in_hse06_ev": 1.4, "below_conduction_edge_in_hse06_ev": 4.53, "above_valence_edge_in_r2scan_ev": 0.56}, {"charges": "+2/+1", "above_valence_edge_in_hse06_ev": 4.09, "below_conduction_edge_in_hse06_ev": 1.84, "above_valence_edge_in_r2scan_ev": 3.25}, {"charges": "+1/0", "above_valence_edge_in_hse06_ev": 2.8, "below_conduction_edge_in_hse06_ev": 3.14, "above_valence_edge_in_r2scan_ev": 2.01}, {"charges": "0/−1", "above_valence_edge_in_hse06_ev": 3.82, "below_conduction_edge_in_hse06_ev": 2.12, "above_valence_edge_in_r2scan_ev": 2.81}, {"charges": "−1/−2", "above_valence_edge_in_hse06_ev": 3.52, "below_conduction_edge_in_hse06_ev": 2.41, "above_valence_edge_in_r2scan_ev": 2.77}, {"charges": "−2/−3", "above_valence_edge_in_hse06_ev": 4.88, "below_conduction_edge_in_hse06_ev": 1.05, "above_valence_edge_in_r2scan_ev": 3.84}, {"charges": "+2/0", "above_valence_edge_in_hse06_ev": 3.44, "below_conduction_edge_in_hse06_ev": 2.49, "above_valence_edge_in_r2scan_ev": 2.63}, {"charges": "0/−2", "above_valence_edge_in_hse06_ev": 3.67, "below_conduction_edge_in_hse06_ev": 2.26, "above_valence_edge_in_r2scan_ev": 2.79}], "vertical_levels": [{"from_charge": "+3", "to_charge": "+2", "above_valence_edge_in_hse06_ev": 4.6, "below_conduction_edge_in_hse06_ev": 1.34}, {"from_charge": "+2", "to_charge": "+3", "above_valence_edge_in_hse06_ev": -0.48, "below_conduction_edge_in_hse06_ev": 6.42, "notes_on_hse06": ["Here it lies within the valence band."]}, {"from_charge": "+1", "to_charge": "+2", "above_valence_edge_in_hse06_ev": 1.02, "below_conduction_edge_in_hse06_ev": 4.91}, {"from_charge": "+1", "to_charge": "0", "above_valence_edge_in_hse06_ev": 4.71, "below_conduction_edge_in_hse06_ev": 1.22}, {"from_charge": "0", "to_charge": "+1", "above_valence_edge_in_hse06_ev": 0.91, "below_conduction_edge_in_hse06_ev": 5.02}, {"from_charge": "−1", "to_charge": "0", "above_valence_edge_in_hse06_ev": 1.51, "below_conduction_edge_in_hse06_ev": 4.42}, {"from_charge": "−1", "to_charge": "−2", "above_valence_edge_in_hse06_ev": 4.91, "below_conduction_edge_in_hse06_ev": 1.03}, {"from_charge": "−2", "to_charge": "−1", "above_valence_edge_in_hse06_ev": 2.22, "below_conduction_edge_in_hse06_ev": 3.72}, {"from_charge": "−3", "to_charge": "−2", "above_valence_edge_in_hse06_ev": 2.18, "below_conduction_edge_in_hse06_ev": 3.76}], "u_by_charge_in_hse06_ev": {"+2": 2.69, "+1": -1.3, "0": 1.02, "−1": -0.3, "−2": 1.36}, "states_in_hse06": [{"charge": "+3", "unpaired_electrons": 1, "carriers": "on or beside the defect", "lowest_of_the_charges_tried_at_fermi_levels": "below 1.40 eV", "formation_energy_in_r2scan_ev": -1.99, "correction_included_in_hse06_ev": 1.33, "bonds_of_the_added_C": "O at 1.29, O at 1.35, O at 1.38 Å", "atoms_with_most_spin": [{"atom": "C109", "spin": 0.45}, {"atom": "O45", "spin": 0.14, "from_the_added_atom_angstrom": 1.3, "bonds": "C at 1.29, Hf at 2.14 Å"}, {"atom": "Hf4", "spin": 0.14, "from_the_added_atom_angstrom": 2.4, "bonds": "O at 1.90, O at 1.99, O at 2.01, O at 2.15, O at 2.62 Å"}], "unpaired_electrons_tried_in_either_method": [1], "starts": {"HSE06": 2, "r²SCAN": 18}, "largest_force_ev_per_angstrom": 0.045, "relaxed_positions_of_atoms_that_moved_over_0.15_angstrom": {"Hf2": [4.77, 9.58, 5.5], "Hf4": [4.51, 0.8, 3.95], "Hf6": [9.97, 3.32, 0.94], "Hf8": [5.08, 6.32, 5.5], "Hf10": [6.46, 8.86, 8.1], "Hf12": [6.5, 10.89, 0.46], "Hf14": [5.95, 2.72, 1.25], "Hf17": [7.37, 4.33, 6.68], "Hf18": [9.51, 2.05, 5.23], "O21": [11.64, 3.66, 7.55], "O22": [1.55, 7.01, 9.36], "O23": [2.0, 2.3, 6.5], "O24": [1.18, 4.67, 5.58], "O25": [10.86, 7.9, 8.41], "O26": [3.13, 11.38, 3.57], "O27": [9.64, 3.69, 9.93], "O28": [9.1, 8.29, 10.35], "O29": [9.63, 1.4, 1.33], "O30": [9.06, 6.17, 3.82], "O32": [4.83, 10.06, 7.58], "O33": [9.79, 5.17, 1.57], "O34": [6.24, 1.89, 3.32], "O35": [3.2, 0.4, 8.01], "O36": [2.27, 9.15, 2.56], "O37": [5.5, 0.9, 12.02], "O38": [0.82, 9.64, 9.25], "O39": [7.71, 3.13, 0.3], "O40": [1.28, 8.21, 7.08], "O41": [2.18, 4.2, 2.71], "O42": [7.22, 4.42, 8.83], "O43": [6.1, 8.19, 6.18], "O44": [0.19, 3.09, 1.26], "O45": [6.51, 2.81, 5.46], "O46": [8.43, 8.23, 7.75], "O49": [2.65, 2.99, 0.43], "O51": [3.23, 7.16, 0.39], "O52": [5.03, 3.36, 10.4], "O53": [5.91, 0.62, 8.06], "O54": [11.37, 2.59, 5.15], "O55": [9.65, 10.31, 8.77], "O56": [1.38, 5.25, 0.4], "O57": [2.62, 9.5, 5.19], "O58": [9.05, 3.18, 6.82], "O59": [10.98, 6.77, 5.61], "O62": [5.5, 5.26, 7.16], "O63": [3.41, 5.17, 9.85], "O64": [3.62, 2.47, 4.08], "O68": [9.72, 0.78, 7.34], "O71": [7.24, 4.88, 2.29], "O72": [1.65, 7.09, 4.69], "O73": [10.33, 10.59, 0.85], "O74": [3.99, 5.15, 4.4], "O75": [0.49, 10.44, 4.07], "O77": [8.74, 3.52, 4.0], "O78": [-0.05, 5.52, 3.42], "O79": [8.46, 5.89, 6.61], "O81": [6.81, 5.35, 4.79], "O83": [2.85, 2.8, 8.88], "O87": [7.64, 0.97, 4.84], "O88": [4.69, 3.87, 2.15], "O89": [4.47, -0.03, 5.78], "O90": [3.7, 7.58, 6.3], "Si91": [9.53, 8.68, 8.86], "Si93": [3.44, 3.48, 10.17], "Si94": [0.76, 8.17, 8.59], "Si95": [10.29, 6.22, 2.67], "Si98": [4.62, -0.07, 7.43], "Si99": [3.64, 3.94, 3.38], "Si100": [2.05, 10.2, 3.75], "Si101": [0.71, 3.26, 6.2], "Si102": [2.17, 1.66, 7.96], "Si103": [0.51, 5.94, 4.87], "Si104": [2.3, 6.27, 10.54], "Si105": [8.0, 3.36, 9.76], "Si106": [1.57, 3.88, 1.27], "Si107": [7.97, 4.91, 3.73], "Si108": [2.23, 8.02, 5.85], "C109": [6.59, 1.8, 4.65]}}, {"charge": "+2", "unpaired_electrons": 0, "carriers": "on or beside the defect", "lowest_of_the_charges_tried_at_fermi_levels": "above 1.40 eV and below 3.44 eV", "formation_energy_in_r2scan_ev": -1.43, "correction_included_in_hse06_ev": 0.56, "bonds_of_the_added_C": "O at 1.25, O at 1.33, Hf at 2.35 Å", "other_minima": [{"uncorrected_energy_over_this_in_hse06_ev": 1.15, "unpaired_electrons": 0}], "unpaired_electrons_tried_in_either_method": [0, 2], "starts": {"HSE06": 2, "r²SCAN": 33}, "largest_force_ev_per_angstrom": 0.031, "relaxed_positions_of_atoms_that_moved_over_0.15_angstrom": {"Hf1": [11.43, 11.33, 8.46], "Hf2": [4.76, 9.54, 5.54], "Hf4": [4.68, 0.71, 3.86], "Hf5": [9.38, 8.91, 1.15], "Hf6": [9.99, 3.31, 0.98], "Hf8": [5.1, 6.3, 5.46], "Hf10": [6.4, 8.85, 8.16], "Hf11": [10.36, 2.44, 8.38], "Hf14": [5.74, 2.36, 0.85], "Hf16": [9.27, 7.47, 5.8], "Hf17": [7.42, 4.37, 6.76], "Hf18": [9.49, 2.02, 5.27], "O21": [11.65, 3.61, 7.48], "O22": [1.37, 7.04, 9.43], "O23": [1.93, 2.18, 6.38], "O24": [1.22, 4.61, 5.52], "O25": [10.79, 7.96, 8.27], "O26": [3.19, 11.32, 3.6], "O27": [9.61, 3.66, 9.99], "O28": [9.2, 8.3, 10.38], "O29": [9.67, 1.39, 1.35], "O30": [9.11, 6.11, 3.88], "O32": [4.78, 10.03, 7.64], "O33": [9.81, 5.17, 1.58], "O34": [5.86, 0.84, 2.21], "O35": [3.2, 0.45, 8.0], "O36": [2.27, 9.1, 2.6], "O37": [5.26, 0.86, 10.79], "O38": [0.77, 9.64, 9.21], "O40": [1.29, 8.15, 7.08], "O41": [2.31, 4.1, 2.65], "O42": [7.26, 4.44, 8.86], "O43": [6.07, 8.16, 6.24], "O44": [0.22, 3.1, 1.24], "O45": [6.49, 2.71, 5.73], "O46": [8.35, 8.22, 7.81], "O49": [2.64, 3.03, 0.27], "O51": [3.21, 7.24, 0.36], "O52": [4.94, 3.51, 10.11], "O53": [5.91, 0.59, 7.94], "O54": [11.33, 2.59, 5.06], "O55": [9.61, 10.34, 8.78], "O56": [1.4, 5.3, 0.46], "O57": [2.62, 9.44, 5.21], "O58": [9.1, 3.22, 6.84], "O59": [11.04, 6.72, 5.6], "O60": [4.77, 8.21, 3.94], "O62": [5.53, 5.3, 7.18], "O64": [3.81, 2.41, 4.02], "O68": [9.76, 0.83, 7.31], "O72": [1.69, 7.04, 4.67], "O73": [10.36, 10.6, 0.85], "O74": [4.15, 5.08, 4.26], "O75": [0.51, 10.45, 4.07], "O77": [8.69, 3.45, 4.01], "O78": [-0.01, 5.49, 3.37], "O79": [8.53, 5.91, 6.68], "O80": [6.22, 10.4, 4.28], "O81": [6.87, 5.28, 4.87], "O83": [2.72, 2.92, 8.7], "O86": [8.03, 8.56, 4.45], "O87": [7.58, 0.95, 5.07], "O88": [4.82, 3.65, 2.02], "O89": [4.45, -0.15, 5.77], "O90": [3.69, 7.48, 6.31], "Si91": [9.49, 8.71, 8.87], "Si94": [0.69, 8.18, 8.56], "Si95": [10.3, 6.21, 2.68], "Si98": [4.59, -0.1, 7.4], "Si99": [3.8, 3.84, 3.28], "Si100": [2.08, 10.18, 3.78], "Si101": [0.7, 3.2, 6.11], "Si102": [2.13, 1.65, 7.88], "Si103": [0.55, 5.89, 4.83], "Si105": [7.98, 3.33, 9.79], "Si106": [1.62, 3.88, 1.23], "Si107": [7.99, 4.88, 3.75], "Si108": [2.24, 7.96, 5.85], "C109": [6.44, 1.64, 5.1]}}, {"charge": "+1", "unpaired_electrons": 1, "carriers": "on or beside the defect", "formation_energy_in_r2scan_ev": 1.81, "correction_included_in_hse06_ev": 0.22, "bonds_of_the_added_C": "O at 1.35, O at 1.37, Si at 1.98 Å", "atoms_with_most_spin": [{"atom": "C109", "spin": 0.58}, {"atom": "O77", "spin": 0.1, "from_the_added_atom_angstrom": 1.4, "bonds": "C at 1.37, Hf at 2.16, Hf at 2.26 Å"}], "other_minima": [{"uncorrected_energy_over_this_in_hse06_ev": 0.39, "unpaired_electrons": 1}], "unpaired_electrons_tried_in_either_method": [1], "starts": {"HSE06": 2, "r²SCAN": 32}, "largest_force_ev_per_angstrom": 0.016, "relaxed_positions_of_atoms_that_moved_over_0.15_angstrom": {"Hf2": [4.66, 10.15, 5.15], "Hf3": [6.63, 8.63, 3.13], "Hf4": [5.93, 1.68, 4.62], "Hf6": [10.03, 3.22, 1.27], "Hf7": [3.8, 8.63, 1.56], "Hf8": [5.2, 6.32, 5.67], "Hf9": [5.5, 5.6, 9.31], "Hf10": [6.28, 8.99, 7.93], "Hf11": [10.44, 2.36, 8.41], "Hf14": [5.97, 2.97, 1.35], "Hf17": [7.45, 4.06, 6.95], "Hf18": [9.62, 1.87, 5.2], "O21": [11.71, 3.6, 7.58], "O22": [1.2, 6.73, 9.51], "O23": [2.13, 2.35, 6.55], "O24": [1.09, 4.54, 5.47], "O26": [3.18, 11.1, 4.14], "O30": [9.11, 6.27, 3.71], "O32": [4.78, 10.3, 7.36], "O33": [9.77, 5.18, 1.41], "O34": [7.18, 2.73, 3.16], "O35": [3.32, 0.54, 8.05], "O36": [2.18, 9.18, 2.53], "O37": [5.76, 1.15, 12.01], "O39": [7.79, 3.18, 0.4], "O40": [1.3, 7.99, 7.21], "O41": [2.38, 3.95, 2.93], "O43": [5.71, 8.35, 6.01], "O44": [0.28, 3.08, 1.52], "O45": [6.19, 2.97, 5.98], "O46": [8.28, 8.04, 7.57], "O47": [6.72, 10.29, 9.47], "O48": [8.22, 11.9, 10.67], "O49": [2.7, 2.97, 0.49], "O50": [10.16, 11.64, 4.85], "O51": [3.06, 7.41, 0.21], "O52": [5.08, 3.5, 10.32], "O54": [11.5, 2.33, 5.25], "O55": [9.62, 10.19, 8.66], "O56": [1.54, 5.26, 0.72], "O57": [2.74, 9.07, 5.3], "O58": [9.24, 3.16, 6.71], "O59": [10.83, 6.49, 5.67], "O60": [4.69, 8.89, 3.49], "O61": [8.16, 2.16, 8.84], "O62": [5.72, 5.26, 7.3], "O64": [4.66, 2.55, 3.3], "O67": [4.7, 10.09, 0.66], "O68": [9.75, 0.72, 7.37], "O69": [6.6, 5.83, -0.11], "O70": [5.42, 7.36, 1.74], "O71": [7.04, 5.12, 2.32], "O72": [1.47, 6.99, 4.74], "O74": [4.41, 4.99, 4.4], "O75": [0.54, 10.09, 4.25], "O76": [7.47, 9.92, 1.64], "O77": [9.39, 3.1, 3.44], "O78": [-0.11, 5.52, 3.32], "O79": [7.89, 5.58, 5.71], "O80": [6.45, 10.56, 4.23], "O81": [6.57, 6.69, 4.1], "O83": [2.79, 2.87, 8.98], "O84": [10.5, 7.73, 1.96], "O85": [10.11, 9.35, 5.75], "O86": [8.26, 8.74, 4.35], "O87": [7.76, 0.88, 4.96], "O88": [4.63, 4.45, 1.73], "O89": [4.8, 0.44, 5.77], "O90": [3.48, 6.8, 6.44], "Si92": [6.65, 6.38, 1.36], "Si93": [3.46, 3.57, 10.23], "Si95": [10.26, 6.24, 2.48], "Si97": [11.22, 10.51, 5.4], "Si99": [3.99, 4.06, 3.16], "Si101": [0.76, 3.16, 6.21], "Si102": [2.21, 1.71, 8.03], "Si103": [0.38, 5.81, 4.82], "Si106": [1.69, 3.82, 1.47], "Si107": [7.69, 5.42, 3.86], "C109": [8.12, 3.5, 3.76]}}, {"charge": "0", "unpaired_electrons": 0, "carriers": "on or beside the defect", "lowest_of_the_charges_tried_at_fermi_levels": "above 3.44 eV and below 3.67 eV", "formation_energy_in_r2scan_ev": 3.83, "bonds_of_the_added_C": "O at 1.43, O at 1.45, Si at 1.91 Å", "unpaired_electrons_tried_in_either_method": [0, 2], "starts": {"HSE06": 1, "r²SCAN": 49}, "largest_force_ev_per_angstrom": 0.032, "relaxed_positions_of_atoms_that_moved_over_0.15_angstrom": {"Hf2": [4.67, 10.13, 5.14], "Hf3": [6.65, 8.57, 3.18], "Hf4": [5.88, 1.78, 4.66], "Hf6": [9.96, 3.28, 1.21], "Hf7": [3.8, 8.6, 1.59], "Hf8": [5.12, 6.33, 5.62], "Hf10": [6.24, 8.96, 7.92], "Hf14": [5.96, 2.95, 1.36], "Hf17": [7.49, 4.12, 6.81], "Hf18": [9.46, 2.04, 4.99], "O21": [11.65, 3.59, 7.55], "O22": [1.19, 6.75, 9.44], "O23": [2.03, 2.31, 6.5], "O24": [1.11, 4.56, 5.49], "O26": [3.24, 11.09, 4.07], "O29": [9.65, 1.31, 1.31], "O30": [9.12, 6.2, 3.68], "O32": [4.76, 10.28, 7.33], "O33": [9.83, 5.27, 1.32], "O34": [7.05, 2.81, 3.18], "O35": [3.29, 0.54, 7.98], "O36": [2.18, 9.19, 2.54], "O37": [5.76, 1.13, 11.98], "O39": [7.75, 3.2, 0.35], "O40": [1.22, 8.01, 7.13], "O41": [2.31, 3.94, 2.85], "O42": [7.39, 4.44, 8.87], "O43": [5.71, 8.32, 5.98], "O44": [0.22, 3.07, 1.42], "O45": [6.03, 3.07, 6.01], "O48": [8.25, 11.79, 10.71], "O49": [2.66, 2.98, 0.41], "O51": [3.02, 7.41, 0.22], "O52": [5.06, 3.55, 10.29], "O54": [11.38, 2.45, 5.18], "O56": [1.49, 5.26, 0.64], "O57": [2.7, 9.12, 5.29], "O58": [9.17, 3.03, 6.76], "O59": [10.89, 6.55, 5.61], "O60": [4.68, 8.76, 3.52], "O64": [4.54, 2.52, 3.32], "O66": [5.35, 7.49, 8.82], "O67": [4.7, 10.06, 0.72], "O69": [6.69, 5.99, -0.31], "O70": [5.47, 7.35, 1.67], "O71": [7.08, 5.11, 2.06], "O72": [1.53, 7.0, 4.67], "O73": [10.29, 10.51, 0.91], "O74": [4.27, 5.02, 4.35], "O75": [0.55, 10.24, 4.24], "O76": [7.48, 9.9, 1.7], "O77": [9.31, 3.23, 3.3], "O78": [-0.07, 5.5, 3.29], "O79": [8.09, 5.81, 6.07], "O80": [6.46, 10.47, 4.21], "O81": [6.59, 6.51, 4.09], "O83": [2.8, 2.89, 8.89], "O85": [10.11, 9.49, 5.74], "O86": [8.23, 8.67, 4.45], "O87": [7.68, 0.87, 4.94], "O88": [4.61, 4.41, 1.73], "O89": [4.82, 0.41, 5.75], "O90": [3.44, 6.85, 6.45], "Si92": [6.71, 6.45, 1.19], "Si93": [3.44, 3.59, 10.17], "Si95": [10.3, 6.25, 2.49], "Si99": [3.91, 4.04, 3.14], "Si101": [0.68, 3.18, 6.18], "Si102": [2.18, 1.71, 7.98], "Si103": [0.43, 5.83, 4.78], "Si106": [1.63, 3.82, 1.38], "Si107": [7.69, 5.39, 3.58], "Si108": [2.21, 7.7, 5.94], "C109": [8.04, 3.54, 3.91]}}, {"charge": "−1", "unpaired_electrons": 1, "carriers": "on or beside the defect", "formation_energy_in_r2scan_ev": 6.63, "correction_included_in_hse06_ev": 0.07, "bonds_of_the_added_C": "O at 1.37, Si at 1.85, Hf at 2.46 Å", "atoms_with_most_spin": [{"atom": "C109", "spin": 0.6}, {"atom": "O34", "spin": 0.16, "from_the_added_atom_angstrom": 1.4, "bonds": "C at 1.37, Hf at 2.17, Hf at 2.17 Å"}], "unpaired_electrons_tried_in_either_method": [1, 3], "starts": {"HSE06": 1, "r²SCAN": 50}, "largest_force_ev_per_angstrom": 0.013, "relaxed_positions_of_atoms_that_moved_over_0.15_angstrom": {"Hf2": [4.69, 10.16, 5.21], "Hf3": [6.62, 8.68, 3.12], "Hf4": [5.89, 1.85, 5.04], "Hf6": [10.01, 3.23, 1.43], "Hf7": [3.79, 8.71, 1.53], "Hf8": [5.25, 6.35, 5.71], "Hf12": [6.37, 11.04, 0.25], "Hf14": [6.1, 2.94, 1.31], "Hf17": [7.4, 4.02, 6.77], "Hf18": [9.6, 1.98, 4.96], "O21": [11.7, 3.65, 7.63], "O22": [1.22, 6.74, 9.5], "O23": [2.14, 2.41, 6.63], "O24": [0.97, 4.49, 5.46], "O26": [3.18, 11.13, 4.26], "O27": [9.86, 3.56, 9.93], "O30": [8.97, 6.13, 3.72], "O33": [9.77, 5.24, 1.35], "O34": [6.82, 2.87, 3.36], "O35": [3.26, 0.47, 8.08], "O36": [2.2, 9.3, 2.52], "O37": [5.83, 1.14, 12.03], "O39": [7.87, 3.23, 0.34], "O40": [1.31, 8.01, 7.2], "O41": [2.29, 4.01, 3.0], "O43": [5.75, 8.4, 5.95], "O44": [0.28, 3.1, 1.49], "O45": [6.17, 2.52, 6.8], "O47": [6.89, 10.0, 9.54], "O48": [8.26, 11.81, 10.69], "O49": [2.69, 3.01, 0.55], "O50": [10.16, 11.7, 4.79], "O51": [3.04, 7.45, 0.21], "O52": [5.08, 3.53, 10.41], "O53": [5.87, 0.43, 8.65], "O54": [11.49, 2.2, 5.46], "O56": [1.56, 5.31, 0.76], "O57": [2.77, 9.01, 5.26], "O58": [9.21, 3.11, 6.65], "O59": [10.75, 6.51, 5.66], "O60": [4.68, 8.99, 3.42], "O62": [5.56, 5.04, 7.21], "O63": [3.37, 5.24, 9.96], "O64": [4.24, 2.62, 4.25], "O66": [5.47, 7.33, 8.66], "O67": [4.65, 10.15, 0.55], "O69": [6.58, 5.95, -0.27], "O70": [5.41, 7.42, 1.63], "O71": [7.0, 5.14, 2.09], "O72": [1.46, 6.93, 4.8], "O74": [4.25, 5.24, 4.41], "O75": [0.54, 10.07, 4.29], "O76": [7.41, 9.93, 1.59], "O77": [9.65, 3.05, 3.35], "O78": [-0.18, 5.55, 3.34], "O79": [7.7, 5.93, 6.0], "O80": [6.47, 10.54, 4.26], "O81": [6.46, 6.72, 3.98], "O83": [2.84, 2.8, 9.06], "O85": [10.05, 9.45, 5.79], "O86": [8.24, 8.75, 4.36], "O87": [7.76, 0.93, 4.96], "O88": [4.64, 4.0, 2.06], "O89": [4.94, 0.29, 6.01], "O90": [3.53, 6.85, 6.52], "Si92": [6.65, 6.47, 1.2], "Si93": [3.46, 3.58, 10.3], "Si95": [10.16, 6.22, 2.52], "Si97": [11.19, 10.56, 5.4], "Si98": [4.72, -0.01, 7.62], "Si99": [3.85, 3.98, 3.48], "Si101": [0.73, 3.14, 6.29], "Si102": [2.21, 1.69, 8.07], "Si103": [0.31, 5.81, 4.85], "Si106": [1.67, 3.86, 1.52], "Si107": [7.45, 5.46, 3.66], "C109": [7.15, 3.76, 4.34]}}, {"charge": "−2", "unpaired_electrons": 0, "carriers": "on or beside the defect", "lowest_of_the_charges_tried_at_fermi_levels": "above 3.67 eV and below 4.88 eV", "formation_energy_in_r2scan_ev": 9.4, "correction_included_in_hse06_ev": 0.45, "bonds_of_the_added_C": "O at 1.45, Si at 1.84, Hf at 2.26, Hf at 2.33, Hf at 2.72 Å", "unpaired_electrons_tried_in_either_method": [0, 2], "starts": {"HSE06": 1, "r²SCAN": 47}, "largest_force_ev_per_angstrom": 0.045, "relaxed_positions_of_atoms_that_moved_over_0.15_angstrom": {"Hf2": [4.7, 10.16, 5.22], "Hf3": [6.62, 8.65, 3.15], "Hf4": [5.85, 1.92, 5.03], "Hf6": [10.01, 3.24, 1.36], "Hf7": [3.81, 8.67, 1.56], "Hf8": [5.19, 6.35, 5.66], "Hf12": [6.37, 11.04, 0.29], "Hf14": [6.17, 2.96, 1.4], "Hf17": [7.36, 4.02, 6.67], "Hf18": [9.43, 2.12, 4.91], "O21": [11.7, 3.67, 7.63], "O22": [1.28, 6.75, 9.43], "O23": [2.07, 2.37, 6.57], "O24": [0.97, 4.47, 5.42], "O26": [3.21, 11.14, 4.22], "O27": [9.84, 3.56, 9.91], "O29": [9.65, 1.26, 1.27], "O30": [9.02, 6.17, 3.72], "O33": [9.79, 5.25, 1.31], "O34": [6.87, 2.8, 3.36], "O35": [3.24, 0.48, 8.06], "O36": [2.2, 9.29, 2.53], "O37": [5.86, 1.16, 12.05], "O39": [7.88, 3.24, 0.34], "O40": [1.25, 8.03, 7.14], "O41": [2.27, 3.99, 2.91], "O43": [5.72, 8.38, 5.98], "O44": [0.29, 3.07, 1.37], "O45": [6.09, 2.56, 6.83], "O46": [8.31, 8.06, 7.62], "O47": [6.86, 10.02, 9.56], "O48": [8.26, 11.76, 10.71], "O49": [2.72, 2.99, 0.49], "O51": [3.04, 7.43, 0.22], "O52": [5.1, 3.51, 10.36], "O53": [5.86, 0.43, 8.63], "O54": [11.35, 2.25, 5.47], "O56": [1.55, 5.28, 0.67], "O57": [2.73, 9.06, 5.27], "O58": [9.18, 3.11, 6.74], "O59": [10.82, 6.55, 5.63], "O60": [4.67, 8.95, 3.46], "O62": [5.61, 5.17, 7.2], "O63": [3.41, 5.24, 9.93], "O64": [4.21, 2.65, 4.2], "O66": [5.52, 7.36, 8.81], "O67": [4.66, 10.12, 0.61], "O69": [6.56, 5.81, -0.13], "O70": [5.4, 7.36, 1.68], "O71": [7.07, 5.09, 2.26], "O72": [1.51, 6.92, 4.75], "O74": [4.14, 5.28, 4.35], "O75": [0.55, 10.2, 4.26], "O76": [7.4, 9.92, 1.62], "O77": [9.74, 3.1, 3.27], "O78": [-0.15, 5.57, 3.29], "O79": [7.81, 5.91, 5.84], "O80": [6.46, 10.51, 4.27], "O81": [6.46, 6.71, 4.0], "O83": [2.84, 2.83, 8.99], "O85": [10.08, 9.51, 5.76], "O86": [8.26, 8.76, 4.36], "O87": [7.7, 0.91, 5.0], "O88": [4.65, 4.04, 2.02], "O89": [4.93, 0.3, 5.99], "O90": [3.5, 6.89, 6.53], "Si92": [6.66, 6.38, 1.33], "Si93": [3.5, 3.56, 10.24], "Si95": [10.17, 6.23, 2.49], "Si98": [4.71, 0.01, 7.6], "Si99": [3.82, 4.01, 3.42], "Si101": [0.66, 3.14, 6.26], "Si102": [2.19, 1.7, 8.03], "Si103": [0.35, 5.81, 4.8], "Si106": [1.67, 3.83, 1.42], "Si107": [7.52, 5.42, 3.89], "C109": [7.26, 3.68, 4.44]}}, {"charge": "−3", "unpaired_electrons": 1, "carriers": "on or beside the defect", "lowest_of_the_charges_tried_at_fermi_levels": "above 4.88 eV", "formation_energy_in_r2scan_ev": 13.24, "correction_included_in_hse06_ev": 1.18, "bonds_of_the_added_C": "Si at 1.77, Hf at 2.16, Hf at 2.32, Hf at 2.73 Å", "atoms_with_most_spin": [{"atom": "C109", "spin": 0.7}], "unpaired_electrons_tried_in_either_method": [1], "starts": {"HSE06": 1, "r²SCAN": 34}, "largest_force_ev_per_angstrom": 0.015, "relaxed_positions_of_atoms_that_moved_over_0.15_angstrom": {"Hf2": [4.73, 10.21, 5.14], "Hf3": [6.65, 8.62, 3.15], "Hf4": [5.91, 2.03, 4.9], "Hf6": [9.97, 3.21, 1.37], "Hf7": [3.8, 8.6, 1.57], "Hf8": [5.29, 6.3, 5.65], "Hf10": [6.29, 8.91, 7.86], "Hf12": [6.34, 10.9, 0.17], "Hf14": [6.03, 2.68, 1.27], "Hf17": [7.37, 4.03, 6.84], "Hf18": [9.4, 2.18, 4.95], "O21": [11.72, 3.66, 7.65], "O22": [1.17, 6.78, 9.47], "O23": [2.04, 2.36, 6.52], "O24": [1.01, 4.56, 5.5], "O26": [3.21, 11.15, 4.14], "O29": [9.66, 1.22, 1.25], "O30": [9.02, 6.1, 3.73], "O32": [4.73, 10.21, 7.37], "O33": [9.81, 5.23, 1.33], "O34": [6.54, 2.0, 2.96], "O35": [3.28, 0.52, 7.97], "O36": [2.2, 9.25, 2.52], "O37": [5.57, 1.01, 11.56], "O39": [7.83, 3.15, 0.37], "O40": [1.35, 8.02, 7.17], "O41": [2.29, 4.06, 2.89], "O43": [5.76, 8.38, 5.88], "O44": [0.26, 3.04, 1.45], "O45": [6.2, 2.52, 6.8], "O47": [6.85, 10.0, 9.47], "O48": [8.25, 11.74, 10.66], "O49": [2.66, 3.02, 0.45], "O50": [10.15, 11.83, 4.76], "O51": [2.98, 7.38, 0.25], "O52": [5.02, 3.57, 10.23], "O53": [5.89, 0.43, 8.51], "O54": [11.34, 2.36, 5.38], "O56": [1.44, 5.26, 0.65], "O57": [2.76, 9.09, 5.25], "O58": [9.22, 3.16, 6.8], "O59": [10.79, 6.56, 5.65], "O60": [4.7, 8.97, 3.42], "O62": [5.52, 5.08, 7.24], "O64": [4.17, 2.8, 4.34], "O66": [5.46, 7.38, 8.7], "O67": [4.64, 9.96, 0.51], "O69": [6.54, 5.92, -0.2], "O70": [5.39, 7.29, 1.73], "O71": [7.06, 5.03, 2.16], "O72": [1.48, 6.98, 4.76], "O74": [4.21, 5.4, 4.23], "O75": [0.56, 10.21, 4.23], "O76": [7.4, 9.86, 1.59], "O77": [9.6, 3.1, 3.25], "O78": [-0.15, 5.55, 3.34], "O79": [7.74, 6.05, 6.18], "O80": [6.51, 10.51, 4.21], "O81": [6.58, 6.68, 4.01], "O83": [2.76, 2.85, 8.94], "O85": [10.08, 9.57, 5.75], "O86": [8.29, 8.74, 4.35], "O87": [7.76, 0.95, 5.09], "O88": [4.66, 3.93, 1.99], "O89": [4.95, 0.36, 5.86], "O90": [3.57, 6.89, 6.45], "Si92": [6.65, 6.36, 1.29], "Si93": [3.41, 3.59, 10.18], "Si95": [10.19, 6.2, 2.53], "Si99": [3.86, 4.06, 3.4], "Si101": [0.66, 3.18, 6.25], "Si102": [2.19, 1.69, 7.97], "Si103": [0.34, 5.85, 4.84], "Si104": [2.17, 6.28, 10.61], "Si106": [1.63, 3.84, 1.44], "Si107": [7.53, 5.35, 3.71], "C109": [7.29, 3.89, 4.68]}}]}